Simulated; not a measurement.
{"formula": "Os2Si3", "space_group": "Pbcn", "property": "relaxed structure and ground state", "method": {"name": "rev-vdW-DF2", "program": "VASP 6.6.1", "in_general": "The crystal is relaxed with density functional theory in VASP, a plane-wave PAW code, using rev-vdW-DF2, a nonlocal van der Waals functional, with spin. DFT starts from a learned potential's guess (PET-MAD or PET-OMat) where that lies near the starting structure, and from the starting structure too where the guess goes far. A few collinear magnetic orders are tried wherever a moment survives, and the relaxation keeps the starting symmetry unless such an order lowers it. All this is at 0 K, for perfectly ordered crystals, without zero-point energy, spin–orbit coupling or a Hubbard U. VASP gives the energies, forces and stresses, and our own optimiser moves the atoms and the cell, with the stress corrected for the finite cutoff."}, "structure": {"cell": {"a": 11.214, "b": 9.007, "c": 5.614}, "sites": [["Os", "4c", 0, 0.0377, 0.25], ["Os", "4c", 0, 0.576, 0.25], ["Os", "8d", 0.2451, 0.1867, 0.2375], ["Si", "8d", 0.0738, 0.2059, 0.9448], ["Si", "8d", 0.13, 0.3926, 0.396], ["Si", "8d", 0.1815, 0.0637, 0.5905]], "relaxed_in": "rev-vdW-DF2", "starting_structure": "a calculated one from the Materials Project", "before_relaxation": {"space_group": "Pbcn", "cell": {"a": 11.195, "b": 8.966, "c": 5.598}, "sites": [["Os", "4c", 0, 0.0371, 0.25], ["Os", "4c", 0, 0.577, 0.25], ["Os", "8d", 0.2448, 0.1872, 0.2374], ["Si", "8d", 0.0745, 0.2043, 0.9418], ["Si", "8d", 0.1312, 0.3951, 0.397], ["Si", "8d", 0.1809, 0.0633, 0.5894]]}}, "values": {"volume_Å3_per_atom": 14.18, "density_g_per_cm3": 10.89, "formation_energy_eV_per_atom": -0.413, "band_gap_eV": 0.82, "least_direct_gap_eV": 0.82, "magnetic_order": "none"}, "notes_on_the_results": {"notes": ["Relaxed Os₂Si₃: space group Pbcn, 40 atoms in the primitive cell, 14.18 Å³ per atom, 10.89 g/cm³", "Neighbours: Os1 has 8 Si at 2.40 to 2.80 Å and 4 Os (2 at 2.89 and 2 at 3.06 Å). Os2 has 6 Si (2 at 2.35, 2 at 2.40 and 2 at 2.48 Å) and 4 Os (2 at 3.03 and 2 at 3.12 Å). Os3 has 7 Si at 2.38 to 2.53 Å and 4 Os (3 at 3.03 and 1 at 3.06 Å). Si1 has 5 Os at 2.40 to 2.59 Å and 3 Si (1 at 2.66, 1 at 2.74 and 1 at 2.83 Å). Si2 has 4 Os (1 at 2.35, 1 at 2.43 and 2 at 2.48 Å) and 2 Si at 2.75 and 2.83 Å. Si3 has 5 Os at 2.38 to 2.80 Å and 4 Si (1 at 2.66, 1 at 2.75 and 2 at 2.83 Å).", "Formation energy: −0.413 eV per atom, from hcp Os (space group P6_3/mmc) and Si (space group Fd-3m).", "Magnetism: no moments survive from a start with parallel spins.", "Band gap (rev-vdW-DF2): 0.82 eV, direct, at Γ."]}, "run_times": {"this_calculation": ["The learned potential PET-MAD, first guess at the structure, which DFT may not use (40 atoms): 28 s on 4 vCPUs (AMD EPYC).", "VASP, rev-vdW-DF2 single point, 3 runs (40 atoms): from 2.9 min (8 k-points, spin-polarised, light settings) to 5.7 min (64 k-points) on 32 vCPUs (AMD EPYC), summing to 13 min.", "The learned potential PET-OMat, finite-difference Hessian to precondition DFT's relaxation (40 atoms): 13 s on 4 vCPUs (Intel Xeon).", "VASP, rev-vdW-DF2 relaxation (40 atoms, 16 k-points, 4 steps): 9.0 min on 32 vCPUs (AMD EPYC).", "VASP, rev-vdW-DF2 single point with band energies (40 atoms, 54 k-points, bands at 84 k-points): 13 min on 32 vCPUs (AMD EPYC).", "Together these used 19 vCPU-hours."]}}